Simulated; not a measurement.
{"what": "Modifying a surface, as before an etch: added O, on bare HfN(100)", "coverage": "2 O atoms in the cell, which is 2.5 per nm², or 1/4 for each (1×1) cell of the unreconstructed face", "series": "The coverage changes, through 1, 2, 4, 6, 8, 12, 16 and 24 in the cell.", "method": "Plane-wave PAW DFT in our DFT code, with a smooth cutoff centred on 570 eV, a shifted 4×4 mesh, a dipole correction, and Gaussian smearing of 0.2 eV, extrapolated to zero. Slabs and gases were relaxed in r²SCAN+rVV10. RPBE and rev-vdW-DF2 are single points on the r²SCAN+rVV10 structures and lattice, and of those only rev-vdW-DF2 has dispersion. The cell keeps the untreated lattice, so a modified layer can be strained. Energies have no zero-point, thermal or spin–orbit terms, and none is a barrier. Each slab's energy had a search for lower electronic states, spin-polarised ones included. Each gas is the lowest of a few shapes, in each functional's own lowest spin, which needn't be the measured ground state.", "starting_surface": "Hf₃₂N₃₂, over 81.5 Å². The slab was cut from the bulk crystal, with 4 atomic layers. The lowest 2 are held at the bulk's places.", "search": "Basin hopping with short anneals, on the learned potentials PET-MAD-XS and PET-MAD-S (1.6), which have no spin, tried 5,605 structures, with the added atoms on the surface, in its bonds and beneath it. The lowest structures on like materials and with other added elements were also tried here, first on a learned potential. The surface's own atoms could move, but none was added or lost. A structure didn't count if a molecule had come off, if two like added atoms had bonded, if one lay among the held atoms, or if it stood over 6 Å above the starting top. DFT calculated 8 of them and relaxed 3, with PET-MAD-S choosing the optimiser's steps. DFT ranked them without spin, apart from the few that had a search for lower states, and then tried 2 of the others again with spin. The lowest in this cell needn't be the real surface's form, nor one that it can reach.", "known_errors": "This surface's values haven't been checked against measurements. On elemental metals, r²SCAN+rVV10 overbound 14 measured adatoms by a mean 12% of their bonds (0.41 eV), and RPBE erred by 5%. Against nine measured enthalpies of reactions among main-group gases, the bare electronic energies were off by a mean 2% (0.16 eV) in r²SCAN+rVV10, 8% in RPBE, 5% in rev-vdW-DF2 and 2% in HSE06. Against four of tungsten's fluorides, which also lack spin–orbit coupling, r²SCAN+rVV10 overbound by a mean 7% (0.9 eV). Removal energies haven't been checked against measurements, and aren't etch rates. They can jump by several eV between coverages, with how well the hole heals. Of about 1,600 whose remaining atoms another calculation also reached, a fifth were over 10% lower with the rest in its lowest known form. RPBE's removal energies can be far below the others'. In one test each on Si, TiN and HfO₂, relaxing the slabs in RPBE at its own volume raised them by 1, 5 and 19% (up to 0.65 eV), which closed under a fifth of that difference. A second search, twice as hard and from another seed, ended over 0.05 eV a cell above or below the first in 3 of 78 plain overlayers, and in 33 of 76 rebuilt layers. Those 33 differed by a median 3% of the mean reaction energy (0.04 eV), and four by over 10%. On the same structures and one k-point, VASP differed from our DFT code by a mean 0.7% in both 173 reaction energies (0.01 eV) and 100 removal energies (0.03 eV). Lower structures can still have been missed. A rebuilt layer's shift of levels depends on the structure that its search ended in, which all the methods share. In 76 such layers a second search moved it by a mean 22% (0.24 eV) in r²SCAN+rVV10, and by up to 2 eV, with a change of sign. It moved 78 plain overlayers' shifts by a mean 4%, and seven of those by 0.05 to 0.5 eV.", "lowest_structure_in_r²SCAN+rVV10": "Back bonds broken in the cell: 2. Added atoms that lie beneath a neighbour: 0. Atoms other than H, N, O, S and halogens that lie over 1.2 Å from the starting places that they best match: 1 Hf (up to 1.3 Å).", "reaction_energies_eV (negative is downhill)": [{"reaction": "1/2 O₂(g) → O(surface)", "mean_from_the_starting_surface": {"r²SCAN+rVV10": -4.14, "RPBE": -3.54, "rev-vdW-DF2": -3.78}, "methods_on_its_sign": "they agree", "mean_from_1_to_2_in_the_cell": {"r²SCAN+rVV10": -4.31, "RPBE": -3.55, "rev-vdW-DF2": -3.93}}, {"reaction": "O(g) → O(surface)", "mean_from_the_starting_surface": {"r²SCAN+rVV10": -6.98, "RPBE": -6.44, "rev-vdW-DF2": -6.87}, "methods_on_its_sign": "they agree"}, {"reaction": "H₂O(g) → O(surface) + H₂(g)", "mean_from_the_starting_surface": {"r²SCAN+rVV10": -1.66, "RPBE": -1.18, "rev-vdW-DF2": -1.36}, "methods_on_its_sign": "they agree"}], "taking_off_an_atom": {"about": "The energy to take one atom of the surface into the gas, alone or with ligands from within 5 Å. PET-MAD-S ranked up to 12 unlike atoms that have enough within that reach, mostly with only their own and the nearest others, and DFT relaxed what the easiest of those left behind. That had no further search, so each value is an upper bound on its reaction's energy in this cell. A lone atom was taken from a modified site. Bonds and moves are net changes, since a like atom can drop into the hole. Only these products were tried.", "from_this_surface": [{"leaves_as": "Hf(g)", "its_unpaired_electrons_in_r²SCAN+rVV10": 2, "energy_eV": {"r²SCAN+rVV10": 8.33, "RPBE": 7.08, "rev-vdW-DF2": 8.37}, "methods_on_the_sign": "they agree", "bonds_cut": {"Hf–N": 5, "Hf–O": 1}, "net_bonds_gained_by_the_rest": {"Hf–O": 1}, "atoms_tried": 2, "largest_move_of_the_rest_Å": 1.89}, {"leaves_as": "HfO₂(g)", "its_unpaired_electrons_in_r²SCAN+rVV10": 0, "energy_eV": {"r²SCAN+rVV10": 8.12, "RPBE": 6.14, "rev-vdW-DF2": 7.39}, "methods_on_the_sign": "they agree", "bonds_cut": {"Hf–N": 5, "Hf–O": 3}, "net_bonds_gained_by_the_rest": {"Hf–N": 3}, "its_ligands": "It had 1 of its 2 ligands, and took 1 from other atoms.", "atoms_tried": 4, "largest_move_of_the_rest_Å": 1.22}, {"leaves_as": "NO(g)", "its_unpaired_electrons_in_r²SCAN+rVV10": 1, "energy_eV": {"r²SCAN+rVV10": 8.35, "RPBE": 6.86, "rev-vdW-DF2": 7.64}, "methods_on_the_sign": "they agree", "bonds_cut": {"Hf–N": 5, "Hf–O": 2}, "net_bonds_gained_by_the_rest": {"Hf–N": 3}, "its_ligands": "It had none of its 1 ligand, and took 1 from other atoms.", "atoms_tried": 4, "largest_move_of_the_rest_Å": 1.07, "with_the_rest_in_its_lowest_known_form": {"about": "Another calculation reached a lower structure of the remaining atoms, as the surface with N replaced by O (1 in the cell). Getting there from this one may take several hops, which weren't calculated.", "energy_eV": {"r²SCAN+rVV10": 7.82, "RPBE": 6.58, "rev-vdW-DF2": 6.95}}}], "from_the_starting_surface": [{"leaves_as": "Hf(g)", "its_unpaired_electrons_in_r²SCAN+rVV10": 2, "energy_eV": {"r²SCAN+rVV10": 8.68, "RPBE": 7.59, "rev-vdW-DF2": 8.72}, "methods_on_the_sign": "they agree", "bonds_cut": {"Hf–N": 5}, "atoms_tried": 1, "largest_move_of_the_rest_Å": 0.16}]}, "the_modified_layer": {"about": "All in r²SCAN+rVV10, as means over each group. For the surface's own atoms, two numbers are the values before and after the modification. Bonds are judged by distance. A back bond joins two of the starting surface's atoms, other than H and terminal groups, and counts as broken once it's 25% longer or another atom has gone into it. ICOHP (more negative for a stronger covalent bond, and not a bond energy) and the bond order ICOBI come from our DFT code's own, still provisional projection, and compare only between bonds of the same elements. Bader's charges are left out where their basins are in doubt. Löwdin's depend on the projection, and show only trends.", "added_atoms": [{"atoms": "2 O, bonded to 2 Hf", "height_over_those_Å": 1.28, "Bader_charge_e": -1.24, "Löwdin_charge_e": -0.64, "O–Hf": {"length_Å": 1.982, "range_Å": [1.95, 2.01], "ICOHP_eV": -6.71, "ICOBI": 0.93}}], "lowest_and_highest_added_atom_over_the_starting_top_Å": [1.8, 1.8], "mean_distance_to_the_nearest_like_added_atom_Å": {"O": 2.99}, "the_surface's_atoms": [{"atoms": "2 Hf, bonded to 1 O of the added atoms", "rise_Å": 0.26, "Bader_charge_e": [2.04, 2.33], "change_of_Löwdin_charge_e": 0.23, "back_bonds_an_atom": {"before": 5.0, "kept": 5.0}, "kept_back_bonds": {"to": "N", "length_Å": [2.238, 2.289], "ICOHP_eV": [-4.08, -3.61], "ICOBI": [0.586, 0.497]}}, {"atoms": "1 Hf, bonded to 2 O of the added atoms", "rise_Å": 1.09, "Bader_charge_e": [2.04, 2.41], "change_of_Löwdin_charge_e": 0.49, "back_bonds_an_atom": {"before": 5.0, "kept": 3.0, "broken": 2.0}, "kept_back_bonds": {"to": "N", "length_Å": [2.264, 2.459], "ICOHP_eV": [-3.98, -2.86], "ICOBI": [0.562, 0.435]}}], "broken_back_bonds_in_the_cell": 2}, "levels_eV": {"work_function_before_and_after": {"r²SCAN+rVV10": [2.45, 3.28], "RPBE": [2.22, 3.11], "rev-vdW-DF2": [2.84, 3.64]}, "its_change": {"r²SCAN+rVV10": 0.83, "RPBE": 0.89, "rev-vdW-DF2": 0.81}}, "other_structures": {"others_that_r²SCAN+rVV10_relaxed_to_within_0.01_to_0.2_eV_a_cell": 1, "some_with_other_sites_or_bonds (which needn't be the next lowest)": [{"r²SCAN+rVV10_energy_above_this_one_eV_a_cell": 0.28, "added_atoms": "2 O bonded to 2 Hf. Broken bonds of the surface's own: 0."}]}, "structure": {"about": "Relaxed in r²SCAN+rVV10, in Cartesian Å, and without its 32 deepest atoms.", "cell": [[9.03, 0.0, 0.0], [0.0, 9.03, 0.0], [0.0, 0.0, 26.0]], "added": ["O 6.06 3.02 10.64", "O 6.05 6.01 10.64"], "others": ["Hf 5.14 4.51 9.78", "Hf 6.77 6.82 8.95", "Hf 6.77 2.21 8.95", "N 2.23 4.52 8.84", "N 2.27 0.00 8.84", "N 6.75 0.00 8.82", "N 9.03 2.27 8.82", "N 9.03 6.76 8.82", "Hf 0.04 0.00 8.69", "Hf 2.27 6.73 8.68", "Hf 2.27 2.30 8.68", "Hf 0.02 4.51 8.68", "N 4.46 2.19 8.68", "N 4.46 6.84 8.68", "Hf 4.46 0.00 8.68", "N 6.83 4.51 8.60", "N 6.77 6.78 6.64", "N 6.77 2.25 6.64", "N 0.00 4.51 6.58", "N 2.26 6.77 6.57", "N 2.26 2.26 6.57", "N 4.51 0.00 6.57", "N 9.02 0.00 6.55", "Hf 2.32 4.51 6.52", "Hf 4.54 6.70 6.51", "Hf 4.54 2.33 6.51", "N 4.52 4.51 6.51", "Hf 2.25 0.00 6.51", "Hf 9.00 6.77 6.50", "Hf 9.00 2.26 6.50", "Hf 6.76 0.00 6.50", "Hf 6.72 4.52 6.47"]}, "run_times": ["r²SCAN+rVV10 relaxation of the starting surface in our DFT code, with other functionals' single points (64 atoms): 7,246 s on 16 vCPUs (Intel Xeon).", "r²SCAN+rVV10 relaxations of a gas in our DFT code, with other functionals' single points, 7 runs (1 to 3 atoms): 29 to 1,340 s each on 8 vCPUs (AMD EPYC, AMD EPYC 9755, Intel Xeon).", "relaxations with the treatment undone, on the learned potential PET-MAD-S (1.6): 24 s on 32 vCPUs (AMD EPYC 9755).", "r²SCAN+rVV10 relaxations of the surfaces that products leave behind, in our DFT code, with other functionals' single points, 2 runs (63 to 64 atoms): 1,274 to 5,639 s each on 32 vCPUs (AMD EPYC, Intel Xeon 6975P-C).", "basin hopping on the learned potentials PET-MAD-XS and PET-MAD-S (1.6), 2 runs (66 atoms): 605 to 609 s each on 16 vCPUs (AMD EPYC, Intel Xeon).", "r²SCAN+rVV10 relaxations of a coverage's candidates in our DFT code, with other functionals' single points, 2 runs (66 atoms): 2,773 to 3,085 s each on 32 vCPUs (AMD EPYC, Intel Xeon 6975P-C).", "relaxations with a learned potential, and not DFT (66 atoms): 1 s on one shared H100."]}